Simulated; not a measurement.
{"step": "cyclo[C(CH2CH3)CH2CH2CH2CH]* → cyclo[C(CH2CH3)CH2CH2CHCH]* + H*", "face": "CoSi₂(111)", "about": "Part of a network of reactions for the thermal atomic layer deposition of CoSi2 on itself. The slab was cut from the crystal at rev-vdW-DF2's lattice (a = 5.349 Å), and is 10.7 Å thick, with its lowest 50% of atoms held and Si outermost. In rev-vdW-DF2 it had the lowest surface energy of 18 endings of 9 low-index faces that aren't polar, each in its smallest cell, at chemical potentials midway between those of the film's equilibria with its two neighbouring solids. In rev-vdW-DF2's tests of this slab with Cl, CO and an adatom, a finer k-mesh than the energies' moved an energy of adsorption by up to 0.02 eV (1.6%), a wider cell (where the site was the same) by 0.01 eV (1.2%), and more held layers by 0.09 eV (7.5%), where the percentages are of those energies' mean size.", "method": "Plane-wave PAW DFT in our DFT code. rev-vdW-DF2 made the structures and vibrations, from starts that learned potentials proposed, and r²SCAN+rVV10, optB88-vdW and RPBE are single points on those structures. optB88-vdW is close kin to rev-vdW-DF2, so their agreement shows little, and RPBE has no dispersion, so it binds large fragments too weakly. A star marks what is adsorbed. Each fragment is alone in its cell on a clean face, where a film that grows is crowded and rough. Energies are electronic, with no zero-point energy unless they say so. The slab is Co36Si72, with its lowest 54 atoms held, in a cell of 1.12 nm² by 27.5 Å, with a dipole correction. Its k-mesh is 2×2 shifted for structures and 3×3 shifted for energies, which are extrapolated from a Gaussian smearing of 0.2 eV. Each energy had a search for lower electronic states. rev-vdW-DF2's also tested for a magnet, and the other methods have spin only where it found one. Wavenumbers are with the slab held still, so by the reduced mass the stretch of a bond to one of its atoms is too low, by up to about half where that atom is much the lighter. Reactants and products are each at their lowest found, and apart, from runs that aren't among those timed here. Free molecules and solids were relaxed in rev-vdW-DF2 too, in cells and meshes of their own, and each method has one cutoff for them and the slab. Atoms count as bonded within 1.22 times the sum of their covalent radii plus 0.1 Å, and hollows of different stacking aren't told apart.", "search": "The learned potential PET-MAD began 18 scans and 40 guesses with the bonds half made, and refined the lowest, which it also tried at 24 other places. Another learned potential climbed from 32 copies of the lowest tops. DFT tried 4 of the lowest paths, and a lower one may exist. Moves between sites and conformers are taken to be faster than the step. One calculator jumped between all these structures, which is the likely cause of any warning on its trajectory's energy.", "known_errors": ["Against 15 barriers of small molecules on Ru, Rh, Ir and NiAl, derived from measurements (three are those of functionals that match molecular beams, one of them RPBE), the mean absolute error was 0.41 eV (46% of the mean size) in rev-vdW-DF2, 0.50 (55%) in r²SCAN+rVV10, 0.35 (39%) in optB88-vdW and 0.16 (18%) in RPBE. On average rev-vdW-DF2 put the 7 from the gas 0.56 eV (77%) too low, the 5 splittings on the surface 0.29 eV (31%) too low and the 3 recombinations 0.28 eV (22%) too high. In rev-vdW-DF2, 29 differences between them of over 0.2 eV (0.87 on average) were 58% off, and 86% had the right sign. So rev-vdW-DF2 missed our pass mark (0.2 eV and 25%, with differences under 50% off and 85% right in sign). RPBE met it. Trends between faces are barely tested. No measured case had a halogen, a precursor or a large ligand, or was on Mo or a silicide.", "A random 162 steps were searched again on PET-MAD alone, about three times as hard and from another seed. In rev-vdW-DF2 its top was over 0.1 eV lower (about 14% of a typical barrier) in 24, and that much higher in 11. Only 10 of the lower ones were converged saddles that lead to the products, and those were at most 0.5 eV lower.", "As a test of the program alone, VASP made r²SCAN+rVV10 single points on the same structures for 1099 steps of smaller fragments without spin. Its barriers differed from our DFT code's by a mean 0.004 eV (0.6% of their mean size), and by at most 0.03."], "outcome": "The top is a saddle that was converged on DFT's forces, with a negative curvature along its mode. DFT relaxations from its two sides gave the structures before and after it. Those could stop at 0.05 eV/Å, so either may be a shelf and no true minimum.", "top_above_the_reactants_eV": {"rev-vdW-DF2": 0.83, "r²SCAN+rVV10": 0.78, "optB88-vdW": 0.95, "RPBE": 1.17, "range": "0.39 eV, 42% of their mean size (0.17 eV without RPBE)"}, "top_above_the_free_molecule_eV": {"rev-vdW-DF2": 0.11, "r²SCAN+rVV10": 0.03, "optB88-vdW": 0.12, "RPBE": 1.49, "range": "1.46 eV, 334% of their mean size (0.09 eV without RPBE)", "signs": "too near zero to tell"}, "reaction_energy_eV": {"rev-vdW-DF2": -0.08, "r²SCAN+rVV10": -0.28, "optB88-vdW": -0.02, "RPBE": 0.03, "range": "0.31 eV, 302% of their mean size (0.26 eV without RPBE)", "signs": "too near zero to tell"}, "rates": {"about": "By transition-state theory, at kT/h over the highest in free energy of the top and the two sides, with no tunnelling, diffusion or count of equivalent paths. Where two fragments meet, a constant is per site, and is to be multiplied by both coverages. The adsorbate's atoms vibrate harmonically on a rigid slab, with imaginary modes and those under 50 cm⁻¹ raised to that, which understates the entropy of what is loosely bound.", "°C": [200, 300, 400], "forward": {"rev-vdW-DF2_zero_point_change_to_the_top_eV": -0.18, "rev-vdW-DF2_prefactor_over_the_top_at_300_°C_per_s": "7.2e+11", "log10_rate_constant_per_s": {"rev-vdW-DF2": [4.9, 6.2, 7.1], "r²SCAN+rVV10": [5.4, 6.6, 7.4], "optB88-vdW": [3.6, 5.1, 6.1], "RPBE": [1.3, 3.1, 4.5], "range": [4.1, 3.5, 2.9], "range_without_RPBE": [1.8, 1.5, 1.3]}}, "backward": {"rev-vdW-DF2_zero_point_change_to_the_top_eV": -0.06, "rev-vdW-DF2_prefactor_over_the_top_at_300_°C_per_s": "4.8e+12", "log10_rate_constant_per_s": {"rev-vdW-DF2": [3.6, 5.2, 6.4], "r²SCAN+rVV10": [1.9, 3.9, 5.2], "optB88-vdW": [3.0, 4.7, 5.9], "RPBE": [1.1, 3.2, 4.6], "range": [2.5, 2.0, 1.8], "range_without_RPBE": [1.7, 1.3, 1.2]}}, "from_the_gas": {"about": "Of an ideal gas that is trapped at every collision, and then either leaves or takes this step, on 15 sites a nm².", "collisions_per_site_and_s_at_10_Pa": [8200.0, 7500.0, 6900.0], "log10_chance_per_collision": {"rev-vdW-DF2": [-4.9, -4.8, -4.7], "r²SCAN+rVV10": [-4.0, -4.0, -4.0], "optB88-vdW": [-5.0, -4.9, -4.8], "RPBE": [-19.5, -16.9, -15.0], "range": [15.5, 12.9, 11.0], "range_without_RPBE": [1.0, 0.9, 0.8]}}}, "in_rev-vdW-DF2": {"apart": {"cyclo[C(CH2CH3)CH2CH2CH2CH]*": "no bond to the slab", "cyclo[C(CH2CH3)CH2CH2CHCH]*": "C to 1 Si", "H*": "H to 1 Co and 1 Si"}, "along_the_path": {"before": {"eV_against_the_top_on_the_structures_mesh": -0.84, "parting_C11–H12_Å": 1.1, "bonded": "no bond to the slab"}, "top": {"eV_against_the_top_on_the_structures_mesh": 0.0, "parting_C11–H12_Å": 1.45, "bonded": "C to 1 Si"}, "after": {"eV_against_the_top_on_the_structures_mesh": -0.53, "parting_C11–H12_Å": 2.47, "bonded": "C to 1 Si; H to 1 Co and 1 Si"}}, "at_the_top": {"bonds_to_the_slab_Å": {"C8–Si(s)": [2.17]}, "own_bonds_Å": {"C1–C5": 1.53, "C5–C8": 1.53, "C8–C9": 1.44, "C9–C11": 1.4, "C11–C14": 1.52, "C8–C17": 1.55, "C14–C17": 1.55}, "bader_charge_e": -0.28, "bader_charges_e": {"C1": 0.02, "C5": 0.05, "C8": -0.3, "C9": -0.04, "C11": -0.07, "C14": 0.04, "C17": 0.03}, "work_function_eV": {"clean": 5.15, "with_it": 4.38}, "largest_move_of_a_slab_atom_Å": 0.16, "wavenumbers_cm-1": "975i 50 67 75 93 146 177 187 217 252 273 355 403 477 587 653 737 775 783 817 862 909 929 947 978 995 1030 1054 1061 1081 1124 1143 1189 1198 1235 1252 1263 1305 1355 1360 1407 1421 1435 1440 1446 1453 2866 2909 2925 2931 2932 2948 2965 2992 3003 3052 3093", "structure_Å": "C1 0.00 0.00 3.31; H2 -0.91 -0.57 3.56; H3 0.36 0.50 4.22; H4 -0.29 0.78 2.58; C5 1.07 -0.93 2.73; H6 0.63 -1.50 1.89; H7 1.32 -1.70 3.48; C8 2.38 -0.24 2.33; C9 2.57 1.16 2.57; H10 1.77 1.90 2.51; C11 3.93 1.48 2.60; H12 4.18 1.50 1.17; H13 4.28 2.48 2.88; C14 4.71 0.24 3.00; H15 5.63 0.12 2.41; H16 5.02 0.31 4.05; C17 3.70 -0.92 2.77; H18 4.08 -1.65 2.04; H19 3.51 -1.47 3.70; Si(s) 2.43 -0.26 0.15"}}, "notes": ["In RPBE the reactant lies above the free molecule at this structure, so that method's rates here mean little.", "No barrier was sought between the gas and its adsorbed state."], "run_times": ["a search for a fragment's poses with the learned potential PET-MAD (127 atoms): 1,777 s on 16 vCPUs (Intel Xeon).", "a search for a step's saddles with the learned potential PET-MAD (127 atoms): 1,517 s on 16 vCPUs (AMD EPYC).", "rev-vdW-DF2 search for a saddle and its ends in our DFT code, with the learned potential PET-MAD choosing the steps, 2 runs (127 atoms): 400 to 943 s each on 16 vCPUs (AMD EPYC).", "rev-vdW-DF2 relaxation of a slab in our DFT code (108 atoms): 32 s on 16 vCPUs (AMD EPYC).", "rev-vdW-DF2 single point on a slab in our DFT code, with a search for lower electronic states, 3 runs (108 to 127 atoms): 19 to 460 s each on 16 vCPUs (AMD EPYC, Intel Xeon).", "r²SCAN+rVV10 single point on a slab in our DFT code, with a search for lower electronic states, 2 runs (108 to 127 atoms): 115 to 380 s each on 16 vCPUs (AMD EPYC, Intel Xeon).", "optB88-vdW single point on a slab in our DFT code, with a search for lower electronic states, 2 runs (108 to 127 atoms): 45 to 77 s each on 16 vCPUs (AMD EPYC, Intel Xeon).", "RPBE single point on a slab in our DFT code, with a search for lower electronic states, 2 runs (108 to 127 atoms): 34 to 42 s each on 16 vCPUs (AMD EPYC).", "searches for saddles and their ends with a learned potential, and not DFT (127 atoms): 11 s on one shared H100.", "rev-vdW-DF2 force constants of an adsorbate by finite differences in our DFT code, 4 runs (127 atoms): 432 to 797 s each on 16 vCPUs (AMD EPYC, Intel Xeon)."]}